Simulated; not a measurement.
{"formula": "Cs2Ag(CO3)2", "space_group": "C2/m", "property": "magnetic ground state among collinear orders", "method": {"name": "r²SCAN", "program": "dft", "known_error": "On insulators without a U in our tests, it told rightly whether a magnet has a net moment or is an antiferromagnet in 124 of 135, missed measured ordered moments by 0.4 μB on average, and gave an order to 9 of 22 that really have none. Its competing phases and elements may have used any of our builds. Put on one zero, their energies agreed within 0.13 meV per atom in nine of ten, but about one magnetic run in fifty ended in another state."}, "notes": ["The moments are spins alone, and a site's is that within a sphere whose radius is about 0.4 of its atom's shortest bond.", "A label such as O2 counts that element's sites, in the structure's order."], "caution": "Some of these results are doubtful; see the notes after them.", "values": {"magnetic_order": "antiferromagnetic", "kind_of_order_is_decided_in_this_method": true, "net_moment_μB_per_formula_unit": 0.0, "site_moments_μB": {"Ag": [0.22, -0.22], "O2": [0.04, -0.04]}, "list_of_orders": [{"order": "the ground state's order (spins opposed in all of the Ag–Ag pairs at 5.16 Å and all at 6.95 Å)", "energy_meV_per_magnetic_atom": -6.7}, {"order": "spins opposed in all of the Ag–Ag pairs at 5.16 Å and none at 6.95 Å", "energy_meV_per_magnetic_atom": -6.7}, {"order": "no moments", "energy_meV_per_magnetic_atom": 0}]}, "structure": {"cell": {"a": 12.304, "b": 5.164, "c": 6.951, "beta": 115.22}, "sites": [["Cs", "4i", 0.1862, 0, 0.6909], ["Ag", "2a", 0, 0, 0], ["C", "4i", 0.495, 0, 0.207], ["O", "4i", 0.3827, 0, 0.1338], ["O", "8j", 0.0584, 0.2871, 0.2498]], "relaxed_in": "r²SCAN", "starting_structure": "a calculated one from the Alexandria database"}, "ground_state": {"method": "r²SCAN", "program": "dft", "energy_above_hull_meV_per_atom": 0}, "notes_on_the_results": {"notes": ["By their coarse meshes of k-points, the list's energies can be several meV off.", "Spins are opposed in all of the Ag–Ag pairs at 5.16 Å and in half at 6.67 Å. The spins form alternating (1 1 −1) layers, 4.1 Å apart.", "This is the lowest state found from eight collinear starts. The list's distances and energies, per Ag, are from rougher runs with fewer k-points, on the structure relaxed from parallel spins. With the full k-points, and relaxed only where that promised a gain, this state lies 6.7 meV per Ag below the state without moments. Relaxing this order promised next to no gain, so its structure is the one to which the parallel start relaxed. In the list, the state at 0 is a metal.", "In r²SCAN, a gap as narrow as this crystal's is often half the real one, or less."]}}